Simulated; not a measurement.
{"formula": "Mg30MnNbO32", "space_group": "P4/mmm", "property": "electric field gradients and quadrupole couplings", "method": {"name": "r²SCAN+U (U = 1.7 eV on Mn)", "program": "dft", "known_error": "In our tests on 74 crystals, none a known magnet or with a U, 83 quadrupole couplings lay typically 10% from the measured ones, but small ones can be far off, and in four salts with nearly degenerate d orbitals Fe's Mössbauer splittings were mostly 1.6 to 3 times too large."}, "notes": ["The gradients are for atoms at rest. Vzz is the tensor's principal value of largest size. A coupling is the size of eQVzz/h, for the isotope's tabulated quadrupole moment Q (Stone, IAEA, INDC(NDS)-0833, 2021). A site's number counts its element's sites in the structure's order.", "The gradients are those of the magnetic state, whose order, uneven filling of the orbitals or slight distortion can give a site a gradient or an asymmetry that the structure's symmetry forbids. Where it makes a site's atoms differ, the largest is given. An NQR line leaves out the hyperfine field of that order, which would split it.", "The remaining notes are on the crystal's structure and ground state.", "r²SCAN+U can choose the wrong magnetic order, or give one to a crystal that really has none."], "caution": "Some of these results are doubtful; see the notes after them.", "structure": {"cell": {"a": 8.465, "c": 8.464}, "sites": [["Mg", "1a", 0, 0, 0], ["Mg", "1c", 0.5, 0.5, 0], ["Mg", "2e", 0, 0.5, 0.5], ["Mg", "2f", 0, 0.5, 0], ["Mg", "4j", 0.2499, 0.2499, 0], ["Mg", "4k", 0.249, 0.249, 0.5], ["Mg", "8s", 0.2508, 0, 0.2488], ["Mg", "8t", 0.248, 0.5, 0.2479], ["Mn", "1b", 0, 0, 0.5], ["Nb", "1d", 0.5, 0.5, 0.5], ["O", "2g", 0, 0, 0.243], ["O", "2h", 0.5, 0.5, 0.2375], ["O", "4i", 0, 0.5, 0.2475], ["O", "4l", 0.2504, 0, 0], ["O", "4m", 0.2551, 0, 0.5], ["O", "4n", 0.2486, 0.5, 0], ["O", "4o", 0.2381, 0.5, 0.5], ["O", "8r", 0.25, 0.25, 0.2503]], "relaxed_in": "r²SCAN+U (U = 1.7 eV on Mn)", "starting_structure": "a calculated one from the Materials Project"}, "values": {"sites": {"Mg1": {"Vzz_1e21_V_per_m2": -0.75, "asymmetry": 0.0, "isotope": "25Mg", "quadrupole_coupling_size_MHz": 3.6, "highest_NQR_line_MHz": 1.08}, "Mg2": {"Vzz_1e21_V_per_m2": -1.29, "asymmetry": 0.0, "isotope": "25Mg", "quadrupole_coupling_size_MHz": 6.22, "highest_NQR_line_MHz": 1.86}, "Mg3": {"Vzz_1e21_V_per_m2": 1.02, "asymmetry": 0.91, "isotope": "25Mg", "quadrupole_coupling_size_MHz": 4.9, "highest_NQR_line_MHz": 1.31}, "Mg4": {"Vzz_1e21_V_per_m2": -0.189, "asymmetry": 0.77, "isotope": "25Mg", "quadrupole_coupling_size_MHz": 0.908, "highest_NQR_line_MHz": 0.249}, "Mg5": {"Vzz_1e21_V_per_m2": 0.07, "asymmetry": 0.71, "isotope": "25Mg", "quadrupole_coupling_size_MHz": 0.338, "highest_NQR_line_MHz": 0.094}, "Mg6": {"Vzz_1e21_V_per_m2": 0.3, "asymmetry": 0.3, "isotope": "25Mg", "quadrupole_coupling_size_MHz": 1.46, "highest_NQR_line_MHz": 0.43}, "Mg7": {"Vzz_1e21_V_per_m2": -0.08, "asymmetry": 0.84, "isotope": "25Mg", "quadrupole_coupling_size_MHz": 0.383, "highest_NQR_line_MHz": 0.104}, "Mg8": {"Vzz_1e21_V_per_m2": 0.154, "asymmetry": 0.64, "isotope": "25Mg", "quadrupole_coupling_size_MHz": 0.741, "highest_NQR_line_MHz": 0.208}, "Mn": {"Vzz_1e21_V_per_m2": 0.61, "asymmetry": 0.0, "isotope": "55Mn", "quadrupole_coupling_size_MHz": 4.89, "highest_NQR_line_MHz": 1.47}, "Nb": {"Vzz_1e21_V_per_m2": 0.38, "asymmetry": 0.0, "Vzz_axis": "along c (towards a neighbouring O)", "isotope": "93Nb", "quadrupole_coupling_size_MHz": 2.93, "highest_NQR_line_MHz": 0.488}, "O1": {"Vzz_1e21_V_per_m2": 0.28, "asymmetry": 0.0, "isotope": "17O", "quadrupole_coupling_size_MHz": 0.174, "highest_NQR_line_MHz": 0.052}, "O2": {"Vzz_1e21_V_per_m2": 0.89, "asymmetry": 0.0, "isotope": "17O", "quadrupole_coupling_size_MHz": 0.548, "highest_NQR_line_MHz": 0.164}, "O3": {"Vzz_1e21_V_per_m2": -0.27, "asymmetry": 0.72, "isotope": "17O", "quadrupole_coupling_size_MHz": 0.168, "highest_NQR_line_MHz": 0.046}, "O4": {"Vzz_1e21_V_per_m2": 0.22, "asymmetry": 0.89, "isotope": "17O", "quadrupole_coupling_size_MHz": 0.135, "highest_NQR_line_MHz": 0.036}, "O5": {"Vzz_1e21_V_per_m2": -0.34, "asymmetry": 0.57, "isotope": "17O", "quadrupole_coupling_size_MHz": 0.21, "highest_NQR_line_MHz": 0.06}, "O6": {"Vzz_1e21_V_per_m2": 0.32, "asymmetry": 0.45, "isotope": "17O", "quadrupole_coupling_size_MHz": 0.197, "highest_NQR_line_MHz": 0.057}, "O7": {"Vzz_1e21_V_per_m2": 0.85, "asymmetry": 0.24, "isotope": "17O", "quadrupole_coupling_size_MHz": 0.524, "highest_NQR_line_MHz": 0.155}, "O8": {"Vzz_1e21_V_per_m2": 0.097, "asymmetry": 0.73, "isotope": "17O", "quadrupole_coupling_size_MHz": 0.06, "highest_NQR_line_MHz": 0.017}}}, "ground_state": {"method": "r²SCAN+U", "program": "dft", "energy_above_hull_meV_per_atom": 56, "magnetic_order": "ferrimagnetic", "kind_of_order_is_decided_in_this_method": false}, "notes_on_the_results": {"notes": ["By Löwdin's projections, Nb's d orbitals hold 4.20 electrons, and dxy + dx²−y² − (dxz + dyz)/2 − dz² is 0.00, with z along the axis of Vzz. These counts move charge from anions to cations, so they compare only between sites with like neighbours, and to about 0.03 electron. A positive imbalance makes Vzz more positive, but uneven p orbitals, which aren't counted, often outweigh it.", "Where the asymmetry is near 1, Vzz's sign and axis say little.", "The remaining notes are on the crystal's structure and ground state.", "The lowest calculated mixture of competing phases rests on the fitted energy of Mn, with which that metal's compounds are usually off by 0.1 eV for each of its atoms, and seldom by over 0.3. Alloys and other metal-rich compounds of Mn are left out in r²SCAN+U, and one of them might lower the mixture.", "The magnetic order is undecided, since the lowest states are too close to rank with confidence.", "The crystal has moments on Nb, which has no U, and in our tests on such compounds the gap in r²SCAN+U was typically a third of HSE06's."]}, "run_times": {"this_property": ["r²SCAN+U single point with electric field gradients (64 atoms, 150 k-points, spin-polarised): 1.7 min on 16 vCPUs (Intel Xeon).", "r²SCAN+U single point (64 atoms, 150 k-points, spin-polarised): 4.1 min on 16 vCPUs (Intel Xeon).", "Together these used 93 vCPU-minutes."]}}